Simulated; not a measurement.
{"formula": "NiCu3", "space_group": "P-6m2", "property": "orbital make-up of the electronic states", "method": {"name": "r²SCAN, with Löwdin's projections of the states", "program": "our DFT code", "known_error": "In our tests on 61 crystals, our DFT code and VASP agreed within 0.05 eV on a centre and 1 point on a share nine times in ten, but another choice of orbitals often changes a share by 10 to 60% of itself, and typically moves a centre by 0.1 eV, or by 0.3 for an early metal's d and 0.7 for a metal's p."}, "notes": ["Our DFT code projects the states on free atoms' orbitals, made orthogonal by Löwdin's method, and our own script averages over energy, so counts and shares are approximate.", "A shell's centre is the mean energy of the middle 80% of its filled states, over all its element's atoms, and its marks are the means around their 10% and 90% points. Its count includes its share of the bonds, so a formally empty shell has one too.", "Energies are from the Fermi level, and states are counted down to −12 eV. A shell may have gaps between its marks, so its centre is a mean and needn't be a level. Weight in a distant band can pull a mark far out, and the centre too.", "Densities of states are of both spins, and are converged to about 5%, except beside narrow peaks and in dips. Those at the Fermi level are averaged over about 0.1 eV, so beside a steep edge they take in its tail.", "The rest of the states lies in shells that aren't named, such as most elements' outer s, or in no orbital, as between the atoms. Most metals' empty p shells aren't projected on, so their neighbours' counts and shares take in part of that weight."], "caution": "The crystal's structure or ground state is in some doubt; see the notes after the results.", "values": {"filled_shells": {"Ni 3d": {"electrons_per_atom": 8.9, "centre_eV": -1.68, "lower_mark_eV": -3.8, "upper_mark_eV": -0.5}, "Cu 3d": {"electrons_per_atom": 9.8, "centre_eV": -3.04, "lower_mark_eV": -4.6, "upper_mark_eV": -1.6}}, "states_at_the_fermi_level_per_eV_per_atom": 0.45, "mean_states_per_eV_per_atom_in_ranges_from_the_fermi_level": {"−1.5 to 0 eV": 1.25, "−0.3 to 0 eV": 0.52, "0 to 0.3 eV": 0.43, "0 to 1.5 eV": 0.34}, "shares_at_the_fermi_level_percent": {"Ni 3d": 50, "Cu 3d": 16, "the rest": 34}, "states_at_the_fermi_level_per_eV_per_atom_of_its_element": {"Ni 3d": 0.91, "Cu 3d": 0.099}}, "structure": {"cell": {"a": 2.497, "c": 8.264}, "sites": [["Ni", "1a", 0, 0, 0], ["Cu", "1b", 0, 0, 0.5], ["Cu", "2h", "1/3", "2/3", 0.247]], "relaxed_in": "r²SCAN", "starting_structure": "a calculated one from the Alexandria database"}, "ground_state": {"method": "r²SCAN", "program": "our DFT code", "energy_above_hull_meV_per_atom": 29, "magnetic_order": "antiferromagnetic", "kind_of_order_is_decided_in_this_method": false}, "notes_on_the_results": {"notes": ["Within 1.5 eV of the Fermi level the density of states, per eV and atom and averaged over about 0.1 eV, is highest (1.79) at −1.40 eV. Within 1.5 eV of the Fermi level it is lowest (0.26) at the upper end of that range.", "The remaining notes are on the crystal's structure and ground state.", "The magnetic order is undecided, since the lowest states are too close to rank with confidence. DFT often gives a metal weak moments that the real one lacks, so this one's may not be real."]}, "run_times": {"this_property": ["Our DFT code, r²SCAN single point with density of states (8 atoms, 768 k-points, 3,600-point k-mesh for the density of states, spin-polarised): 50 s on 16 vCPUs (AMD EPYC)."]}}